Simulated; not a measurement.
{"formula": "ScGa3", "space_group": "R-3m", "property": "orbital make-up of the electronic states", "method": {"name": "r²SCAN, with Löwdin's projections of the states", "program": "our DFT code", "known_error": "In our tests on 61 crystals, our DFT code and VASP agreed within 0.05 eV on a centre and 1 point on a share nine times in ten, but another choice of orbitals often changes a share by 10 to 60% of itself, and typically moves a centre by 0.1 eV, or by 0.3 for an early metal's d and 0.7 for a metal's p."}, "notes": ["Our DFT code projects the states on free atoms' orbitals, made orthogonal by Löwdin's method, and our own script averages over energy, so counts and shares are approximate.", "A shell's centre is the mean energy of the middle 80% of its filled states, over all its element's atoms, and its marks are the means around their 10% and 90% points. Its count includes its share of the bonds, so a formally empty shell has one too.", "Energies are from the Fermi level, and states are counted down to −17 eV. A shell may have gaps between its marks, so its centre is a mean and needn't be a level. Weight in a distant band can pull a mark far out, and the centre too.", "Densities of states are of both spins, and are converged to about 5%, except beside narrow peaks and in dips. Those at the Fermi level are averaged over about 0.1 eV, so beside a steep edge they take in its tail.", "The rest of the states lies in shells that aren't named, such as most elements' outer s, or in no orbital, as between the atoms. Most metals' empty p shells aren't projected on, so their neighbours' counts and shares take in part of that weight.", "The d shell of Sc is wide enough to take in part of the neighbours' states, so its weight in the filled states and at the Fermi level can be too high."], "values": {"filled_shells": {"Sc 3d": {"electrons_per_atom": 2.1, "centre_eV": -2.24, "lower_mark_eV": -6.2, "upper_mark_eV": -0.4}, "Ga 4s": {"electrons_per_atom": 1.1, "centre_eV": -6.42, "lower_mark_eV": -10.4, "upper_mark_eV": -2.0}, "Ga 4p": {"electrons_per_atom": 2.1, "centre_eV": -3.92, "lower_mark_eV": -8.9, "upper_mark_eV": -0.9}}, "states_at_the_fermi_level_per_eV_per_atom": 0.26, "mean_states_per_eV_per_atom_in_ranges_from_the_fermi_level": {"−1.5 to 0 eV": 0.37, "−0.3 to 0 eV": 0.36, "0 to 0.3 eV": 0.25, "0 to 1.5 eV": 0.41}, "shares_at_the_fermi_level_percent": {"Ga 4p": 45, "Sc 3d": 38, "Ga 4s": 13, "the rest": 4}, "states_at_the_fermi_level_per_eV_per_atom_of_its_element": {"Sc 3d": 0.4, "Ga 4s": 0.045, "Ga 4p": 0.16}}, "structure": {"cell": {"a": 5.882, "c": 20.402}, "sites": [["Sc", "3a", 0, 0, 0], ["Sc", "6c", 0, 0, 0.2203], ["Ga", "9e", 0.5, 0, 0], ["Ga", "18h", 0.1542, 0.8458, 0.5561]], "relaxed_in": "r²SCAN", "starting_structure": "a guess, made by putting other elements into a known structure and scaling its cell"}, "ground_state": {"method": "r²SCAN", "program": "our DFT code", "energy_above_hull_meV_per_atom": 26, "magnetic_order": "none"}, "notes_on_the_results": {"notes": ["Within 1.5 eV of the Fermi level the density of states, per eV and atom and averaged over about 0.1 eV, is highest (0.65) at +1.30 eV. Within 1.5 eV of the Fermi level it is lowest (0.24) at +0.05 eV.", "The remaining notes are on the crystal's structure and ground state.", "The crystal lies 26 meV per atom above another structure of this formula, a measured one (COD 1523115) in space group Pm-3m."]}, "run_times": {"this_property": ["Our DFT code, r²SCAN single point with density of states (12 atoms, 7×7×7 k-mesh, 13×13×13 k-mesh for the density of states): 46 s on 16 vCPUs (Intel Xeon)."]}}